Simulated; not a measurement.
{"material": "amorphous Zr₄₈Ti₂₁Ga₁₆Al₁₅ oxide", "family": "optical oxide films and glasses", "design": {"base": "Zr", "second": "Ga", "second_percent": 16, "third": "Ti", "third_percent": 21, "fourth": "Al", "fourth_percent": 15}, "nominal_atomic_percent": {"Al": 5.27, "Ga": 5.62, "O": 64.85, "Ti": 7.38, "Zr": 16.87}, "method": "One cell of this glass, which learned potentials quenched from the melt and DFT then relaxed. One cell's values scatter about the glass's. Springs kept the hot anions from pairing. So fast a quench leaves more disorder than a real glass has, and the composition may really crystallise or unmix. VASP then calculated the cells in r²SCAN+rVV10 at one k-point, without spin. A cell counts as relaxed if no force is over 0.15 eV/Å. A learned potential proposes how the ions follow a strain or a field, and directions in which it slides are pinned. That can leave one cell's modulus a fifth too high. The moduli are Voigt's averages, an upper bound. Neighbours are counted within 1.32 times the cation's usual distance to its three nearest anions, and their means are over the cations. The mean bond length averages each kind of bond's median. The formation energy is from the elements' crystals and molecules, whose runs had their own cutoff and k-meshes, with no correction. The electrons' responses are plain r²SCAN's. The spectrum is of independent electrons on a finer mesh, with the empty bands raised by HSE06's shift. Tauc's line is fitted where α is 30,000 to 200,000 per cm, and no gap is given where it ends well below the cells' lowest transitions. The index is at 633 nm, from ε∞ in a finite field, with that spectrum's dispersion.", "check_against_measurements": {"summary": "Against measurements on dense films and bulk glasses of oxides and oxynitrides, this method's mean error, and its root-mean-square error in a change, were: density 1% low and 5% (45 cases); Young's modulus 18% low and 21% (29 cases); index 1% high and 3% (34 cases); dielectric constant κ 3% low and 37% (76 cases); Tauc gap 13% low and 23% (31 cases, and 1 with no value). Over amorphous materials of all sorts, they were 1% high and 2% for 50 bond lengths, and 1% high and 13% for 53 coordination numbers. No formation energy or thermal conductivity was compared.", "properties": {"density": {"bar": "met", "least_change_taken_as_resolved": "12%"}, "Young's modulus": {"bar": "missed, with an error in a change of 21% (23% among films), against a bar of 11% and 64% for predicting no change", "least_change_taken_as_resolved": "26%"}, "refractive index": {"bar": "missed, with an error in a change of 4.1% among films, against a bar of 3.5% and 19% for predicting no change", "least_change_taken_as_resolved": "7%"}, "dielectric constant κ": {"bar": "missed, with an error in a change of 37% (45% among films), against a bar of 15% and 90% for predicting no change", "least_change_taken_as_resolved": "57%"}, "Tauc gap": {"bar": "missed, with an error in a change of 23%, against a bar of 9% and 39% for predicting no change", "least_change_taken_as_resolved": "26%"}, "mean bond length": {"bar": "missed, with an error in a change of 2.7% among films, against a bar of 2% and 22% for predicting no change", "least_change_taken_as_resolved": "4%"}, "mean coordination number": {"bar": "missed, with an error in a change of 13% (15% among films), against a bar of 10% and 69% for predicting no change", "least_change_taken_as_resolved": "17%"}}}, "known_limit": "In the comparison with measurements, five of nine films with much La or Zr had a calculated κ of 1.6 to 1.8 times the measured one, though two of LaLuO₃ had a third too little. So a rise in κ that comes from adding either may not be real.", "atoms_in_the_cell": {"Al": 6, "Ga": 6, "O": 66, "Ti": 7, "Zr": 17}, "density_g_per_cm3": 4.781, "youngs_modulus_gpa": 141.448, "mean_coordination": 5.75, "mean_bond_length_angstrom": 2.028, "formation_energy_ev_per_atom": -3.276, "bulk_modulus_gpa": 126.87, "shear_modulus_gpa": 53.816, "failures": [], "structure_from_the_learned_potential": {"cubic_cell_side_angstrom": 10.681, "positions_angstrom": {"Al": [[8.165, 8.587, 2.427], [4.47, 7.716, 4.004], [1.719, 7.44, 5.524], [5.107, 9.195, 1.808], [6.884, 7.738, 10.318], [8.067, 7.193, 7.489]], "Ga": [[10.323, 6.702, 3.364], [1.798, 4.994, 1.365], [4.651, 1.715, 0.935], [6.451, 2.166, 8.776], [0.038, 9.667, 2.176], [5.078, 4.112, 6.437]], "O": [[9.274, 3.089, 5.555], [8.605, 2.572, 0.555], [6.388, 3.849, 5.085], [8.462, 1.786, 3.305], [2.597, 4.862, 8.314], [0.776, 3.448, 7.002], [0.728, 0.843, 6.32], [10.681, 7.846, 1.709], [1.166, 10.651, 0.988], [6.328, 5.943, 0.459], [6.819, 9.731, 2.179], [5.204, 3.402, 8.095], [0.389, 1.978, 9.442], [5.819, 5.106, 2.752], [3.42, 2.533, 10.575], [10.186, 5.295, 4.727], [9.86, 8.731, 9.685], [1.191, 2.643, 4.107], [9.238, 8.656, 6.878], [8.436, 7.104, 3.407], [7.11, 6.61, 8.941], [9.449, 3.734, 8.519], [6.635, 8.248, 7.045], [3.788, 10.03, 9.038], [4.575, 7.471, 2.296], [6.074, 2.695, 1.809], [5.595, 1.611, 4.198], [2.794, 1.742, 7.77], [4.525, 9.466, 3.59], [6.283, 1.155, 10.504], [9.571, 6.506, 8.319], [9.256, 10.521, 1.01], [7.087, 9.279, 9.34], [9.287, 9.552, 3.438], [0.254, 2.698, 1.756], [3.305, 0.775, 5.487], [4.344, 9.338, 6.295], [0.572, 7.936, 4.319], [8.983, 0.443, 5.902], [4.46, 10.576, 0.947], [7.616, 2.042, 7.26], [6.608, 10.625, 5.618], [5.386, 5.744, 7.207], [0.892, 6.483, 6.727], [1.106, 7.041, 9.548], [4.377, 5.41, 10.009], [8.196, 7.766, 0.825], [9.11, 0.464, 8.591], [3.353, 7.092, 5.157], [5.863, 0.46, 8.176], [1.449, 9.001, 6.362], [5.859, 7.068, 4.83], [8.136, 5.884, 6.277], [9.135, 5.1, 0.282], [3.457, 4.571, 2.157], [3.648, 7.49, 8.097], [0.38, 5.244, 2.457], [5.35, 8.426, 0.159], [6.842, 3.752, 9.837], [3.565, 1.971, 2.563], [2.747, 6.446, 0.655], [8.302, 4.457, 2.976], [1.014, 4.322, 10.479], [1.175, 9.933, 8.661], [3.707, 3.706, 5.269], [0.933, 10.626, 3.592]], "Ti": [[5.916, 5.137, 9.077], [9.961, 3.507, 10.285], [2.831, 6.346, 9.268], [4.955, 7.568, 6.728], [4.512, 5.935, 1.26], [5.368, 10.146, 9.829], [4.876, 10.675, 4.941]], "Zr": [[7.322, 5.711, 4.408], [1.641, 1.453, 2.385], [7.332, 4.326, 1.177], [2.787, 10.386, 7.391], [7.483, 1.834, 5.138], [9.839, 1.937, 7.316], [7.739, 0.992, 1.558], [9.987, 6.98, 10.681], [4.799, 3.424, 3.442], [10.056, 3.538, 3.536], [10.077, 5.071, 6.791], [7.547, 10.215, 7.476], [10.475, 9.92, 5.181], [0.285, 8.137, 7.995], [2.235, 3.075, 9.159], [10.54, 10.671, 10.0], [2.122, 2.439, 5.86]]}}, "structure_relaxed_by_dft": {"cubic_cell_side_angstrom": 10.695, "positions_angstrom": {"Al": [[8.179, 8.603, 2.425], [4.467, 7.745, 4.011], [1.712, 7.453, 5.536], [5.117, 9.208, 1.809], [6.898, 7.738, 10.344], [8.083, 7.199, 7.503]], "Ga": [[10.329, 6.714, 3.37], [1.798, 4.973, 1.362], [4.655, 1.719, 0.929], [6.462, 2.169, 8.789], [0.049, 9.677, 2.174], [5.073, 4.112, 6.446]], "O": [[9.301, 3.093, 5.565], [8.61, 2.583, 0.565], [6.395, 3.864, 5.093], [8.473, 1.794, 3.314], [2.614, 4.864, 8.332], [0.793, 3.449, 7.024], [0.724, 0.845, 6.314], [0.017, 7.848, 1.716], [1.176, 10.665, 0.976], [6.351, 5.984, 0.481], [6.83, 9.746, 2.177], [5.206, 3.412, 8.117], [0.372, 1.986, 9.451], [5.827, 5.112, 2.752], [3.358, 2.515, 10.619], [10.216, 5.299, 4.733], [9.894, 8.738, 9.713], [1.186, 2.619, 4.097], [9.233, 8.659, 6.929], [8.43, 7.114, 3.404], [7.127, 6.62, 8.954], [9.453, 3.746, 8.528], [6.643, 8.25, 7.061], [3.809, 10.009, 9.05], [4.595, 7.486, 2.306], [6.082, 2.696, 1.819], [5.615, 1.611, 4.205], [2.785, 1.732, 7.786], [4.537, 9.491, 3.584], [6.286, 1.163, 10.518], [9.586, 6.508, 8.344], [9.275, 10.548, 1.016], [7.1, 9.283, 9.361], [9.296, 9.564, 3.44], [0.27, 2.73, 1.736], [3.334, 0.776, 5.518], [4.356, 9.33, 6.287], [0.545, 7.956, 4.351], [8.989, 0.433, 5.912], [4.47, 10.586, 0.944], [7.624, 2.056, 7.266], [6.613, 10.643, 5.636], [5.401, 5.747, 7.221], [0.894, 6.498, 6.745], [1.118, 7.053, 9.559], [4.4, 5.431, 10.026], [8.225, 7.783, 0.825], [9.117, 0.464, 8.597], [3.34, 7.103, 5.143], [5.88, 0.453, 8.19], [1.454, 9.017, 6.371], [5.854, 7.082, 4.844], [8.163, 5.901, 6.278], [9.125, 5.108, 0.279], [3.465, 4.58, 2.161], [3.635, 7.492, 8.083], [0.369, 5.252, 2.449], [5.363, 8.432, 0.165], [6.839, 3.766, 9.86], [3.58, 1.972, 2.577], [2.754, 6.442, 0.654], [8.31, 4.465, 2.989], [0.992, 4.352, 10.47], [1.179, 9.953, 8.666], [3.709, 3.687, 5.269], [0.932, 10.657, 3.583]], "Ti": [[5.931, 5.15, 9.077], [9.952, 3.517, 10.3], [2.839, 6.352, 9.277], [4.963, 7.58, 6.726], [4.52, 5.959, 1.26], [5.388, 10.152, 9.84], [4.896, 0.004, 4.942]], "Zr": [[7.324, 5.72, 4.418], [1.652, 1.464, 2.348], [7.334, 4.345, 1.193], [2.807, 10.387, 7.406], [7.503, 1.839, 5.152], [9.847, 1.942, 7.324], [7.75, 0.999, 1.573], [10.015, 6.976, 0.004], [4.802, 3.428, 3.441], [10.081, 3.555, 3.538], [10.095, 5.075, 6.808], [7.563, 10.214, 7.478], [10.498, 9.946, 5.174], [0.289, 8.147, 8.01], [2.213, 3.071, 9.16], [10.551, 10.682, 10.004], [2.116, 2.424, 5.859]]}}, "run_times": ["melt and quench on the learned potential PET-MAD-S 1.6 (with VASP's single points, to correct its pressure), 6 runs (97 to 102 atoms): 3,524 to 3,855 s each on 4 vCPUs (Intel Xeon).", "r²SCAN+rVV10 relaxation in VASP, 6 runs (97 to 102 atoms): 532 to 3,215 s each on 16 vCPUs (AMD EPYC, Intel Xeon).", "r²SCAN response to a field in VASP, 4 runs (97 to 102 atoms): 1,724 to 2,338 s each on 16 vCPUs (AMD EPYC).", "r²SCAN+rVV10 force constants in VASP, 4 runs (97 to 102 atoms): 930 to 1,787 s each on 16 vCPUs (AMD EPYC, Intel Xeon).", "r²SCAN+rVV10 elastic constants in VASP, 6 runs (97 to 102 atoms): 1,535 to 2,420 s each on 16 vCPUs (AMD EPYC, Intel Xeon).", "HSE06 levels in VASP, 4 runs (97 to 102 atoms): 256 to 331 s each on 16 vCPUs (AMD EPYC, Intel Xeon).", "r²SCAN optical spectrum in VASP, 4 runs (97 to 102 atoms): 785 to 1,110 s each on 16 vCPUs (AMD EPYC)."]}